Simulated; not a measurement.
{"compound": "Os2(C5H4Me)2(CO)4", "formula": "C16H14O4Os2", "g_per_mol": 650.7, "ligands_with_charges_guessed_from_their_bond_lengths": {"C5H4Me": "Cc1cc[cH-]c1, bound by 5 C in the start", "CO": "[C-]#[O+], bound 2 by 1 C, 2 by 1 C to 2 metal atoms in the start"}, "crystal": "This packing is hypothetical. The start is the measured structure of Ru2(C5H4Me)2(CO)4 (at 298 K, Duraczyńska and Nelson, 2003, doi:10.1039/b210492j; COD 7012388), with its Ru replaced by Os. A real crystal of the compound, if there is one, may pack or join in another way, which would probably make it less volatile. As it's used here, it's in P2_1/c and is made of molecules, with 2 C16H14O4Os2 in a primitive cell.", "method": "Plane-wave PAW DFT in VASP 6.6.1, at 520 eV, without spin–orbit coupling. rev-vdW-DF2 relaxed the crystal, with its cell and in its starting symmetry unless a mode at Γ proved clearly unstable, and the free molecule. r²SCAN-D4, r²SCAN+rVV10 and, in all but the dearest crystals, PBE0-D4 are single points on those structures. The compound is taken to stay this crystal and to evaporate whole: melting, other crystal forms, the loss of a ligand and decomposition weren't calculated, so a value doesn't show that it can be sublimed. Each molecule is in a cube that keeps it over 9 Å from its images, with a dipole correction. The crystal's k-mesh is 2×2×2 for its energies, in a primitive cell of 7.9×8.2×11.9 Å. PBE0's exact exchange is cut off at 7 Å in both phases. No other size of molecule was tried in the vapour. Every method shares rev-vdW-DF2's harmonic vibrations. The crystal has no thermal expansion or disorder, which overstates the entropy of sublimation and the pressure. The gas is ideal, with one conformer and any mirror image. Above its melting point the real pressure is the liquid's, which is lower. The vibrations come from finite differences, of 0.007 Å in the gas and 0.007 Å in the crystal, in a cell of 216 atoms at one k-point, with Phonopy and no dipole–dipole correction. Imaginary modes count as real, and none as under 8 cm⁻¹. By our own approximation, each group that can turn has a weak further spring, so that its entropy tends to a free rotor's and doesn't grow without limit.", "known_errors": ["In a check against measurements, rev-vdW-DF2 met our marks for enthalpies and temperatures, but missed our mark for changes between like compounds. They're mostly halides, carbonyls, cyclopentadienyls and β-diketonates, with no amide or alkoxide. Some vibrations, single points and gases' shapes were redone after its first scores.", "On 69 measured crystals the enthalpy's mean error was 13% in rev-vdW-DF2, 13% in r²SCAN-D4, 19% in r²SCAN+rVV10 and 11% in PBE0-D4, with biases of +8%, +3%, +17% and +3%. Part of that is the measurements', as two of one compound differ by 13% on average, in the 39 that have several. In rev-vdW-DF2 the change between 92 like pairs was off by 14 kJ/mol (81% of its mean size), with the right sign in 40 of the 53 changes of 10 kJ/mol or more.", "On 29, the kelvins at which a measured pressure is reached were off by 8%, 12%, 8% and 12%, in that order of methods, and the pressures by a mean 1.0, 1.6, 1.0 and 1.7 powers of ten. For the 16 metal-organics, hypothetical packings included, log10 of the calculated pressure over the measured one averaged +1.2, +1.9, +0.1 and +2.4, and 9 M(acac)3's entropies of sublimation were 12 to 20% too high, which r²SCAN+rVV10's high enthalpies offset.", "Hypothetical packings were off by 24% in 25 enthalpies and 15% in 6 temperatures, in rev-vdW-DF2. The worst temperature, ZrBr4's, was off by -44%.", "A second DFT program, our DFT code, repeated 44 early crystals' static energies on the same structures. It differed by a mean 1.5% in r²SCAN+rVV10, but was always lower in rev-vdW-DF2: by 4 to 7% for compounds with carbon, and by up to 18% for halides.", "In small crystals, 680 eV (six tested) or finer grids (five) moved the static energies by 0.6% at most. Another 3 Å on the least vacuum and the mesh's least repeat (eleven) moved them by up to 0.3%, or 2% in SbI3. A larger cell for the vibrations moved six crystals' entropies by up to 1.6%, and their lowest optical modes by up to 7%, but in 39 whose first cell had forces of over 0.04 eV/Å it moved the entropy by up to 6%, and in 17 of those a low mode by 10 to 58%. ", "For a random 30 early molecules of over 35 atoms, a longer search of the gas's shapes, from another seed, gained at most 0.6 kJ/mol (0.3% of the static energy). "], "spin": {"net_unpaired_electrons": "0", "about": "No other spin of the crystal's own molecule was calculated. The monomer's spin was chosen separately."}, "sublimation": [{"change": "Os2(C5H4Me)2(CO)4, crystal → Os2(C5H4Me)2(CO)4, gas", "static_energy_kJ_per_mol": {"rev-vdW-DF2": 144.5, "r²SCAN-D4": 134.6, "r²SCAN+rVV10": 152.6, "PBE0-D4": 137.0, "range": "18.0 kJ/mol, 13% of their mean size"}, "enthalpy_at_298_K_kJ_per_mol": {"rev-vdW-DF2": 139.5, "r²SCAN-D4": 129.7, "r²SCAN+rVV10": 147.6, "PBE0-D4": 132.1, "range": "17.9 kJ/mol, 13% of their mean size"}, "entropy_at_298_K_and_1_bar_J_per_mol_K": 226, "zero_point_change_kJ_per_mol": -3.2}, {"change": "1/2 Os2(C5H4Me)2(CO)4, crystal → OsC8H7O2 (the monomer), gas", "static_energy_kJ_per_mol": {"rev-vdW-DF2": 211.5, "r²SCAN-D4": 195.6, "r²SCAN+rVV10": 208.9, "PBE0-D4": 196.9, "range": "15.9 kJ/mol, 8% of their mean size"}, "enthalpy_at_298_K_kJ_per_mol": {"rev-vdW-DF2": 206.2, "r²SCAN-D4": 190.3, "r²SCAN+rVV10": 203.6, "PBE0-D4": 191.6, "range": "15.9 kJ/mol, 8% of their mean size"}, "entropy_at_298_K_and_1_bar_J_per_mol_K": 231, "zero_point_change_kJ_per_mol": -4.5}], "vapour_pressure_over_the_crystal": {"°C": [25, 175, 225, 275], "log10_Pa": {"r²SCAN-D4": [-5.9, 1.6, 3.1, 4.4], "r²SCAN+rVV10": [-9.1, -0.4, 1.3, 2.6], "PBE0-D4": [-6.3, 1.4, 2.9, 4.1]}, "K_at_which_it_is_133_Pa_(1_Torr)": {"rev-vdW-DF2": 499, "r²SCAN-D4": 463, "r²SCAN+rVV10": 528, "PBE0-D4": 472, "range": "65 K, 13% of their mean size"}, "share_of_the_molecules_there": {"Os2(C5H4Me)2(CO)4": {"rev-vdW-DF2": 1.0, "r²SCAN-D4": 1.0, "r²SCAN+rVV10": 1.0, "PBE0-D4": 1.0}, "OsC8H7O2 (the monomer)": {"rev-vdW-DF2": 1.9e-07, "r²SCAN-D4": 2.7e-07, "r²SCAN+rVV10": 5.4e-06, "PBE0-D4": 4.7e-07}}}, "parts_of_the_first_static_energy_kJ_per_mol": {"parting_the_rigid_molecules_in_rev-vdW-DF2": 151.2, "their_relaxing_in_the_gas_in_rev-vdW-DF2": -6.7, "the_D4_term_of_r²SCAN-D4": 75.0, "the_D4_term_of_PBE0-D4": 122.4}, "in_rev-vdW-DF2": {"mean_bonds_Å": {"relaxed_crystal": {"Os–C": 2.185, "Os to Os (bridged, and perhaps no bond)": 2.764}, "gas": {"Os–C": 2.184, "Os to Os (bridged, and perhaps no bond)": 2.762}}, "crystal": {"density_g_per_cm3": 2.857, "short_contacts_between_molecules_Å": {"C···H": 2.57, "O···H": 2.31, "C···C": 3.47}, "lowest_optical_modes_at_Γ_cm-1": "16 30 32 41 46 47 48 51 51 56 59 66", "space_group": "P2_1/c", "hall_symbol": "-P 2ybc", "cell_Å_and_degrees": [7.869, 11.875, 8.201, 90.0, 99.223, 90.0], "fractional_sites": "Os 0.6373 0.0118 0.1270; O 0.6939 0.2610 0.0730; O 0.2789 0.0518 0.2126; C 0.6671 0.1643 0.0899; C 0.3750 0.0283 0.1171; C 0.9483 0.8117 0.0848; C 0.7661 0.9940 0.3929; C 0.6389 0.9079 0.3649; C 0.8925 0.9713 0.2867; C 0.6841 0.8331 0.2411; C 0.8447 0.8700 0.1966; H 0.8679 0.7574 0.9953; H 0.0470 0.7587 0.1590; H 0.0158 0.8728 0.0170; H 0.7696 0.0634 0.4798; H 0.5249 0.9011 0.4236; H 0.0088 0.0197 0.2798; H 0.6139 0.7576 0.1942"}, "gas": {"Os2(C5H4Me)2(CO)4": {"search": "The learned potential OrbMol-v2 relaxed 80 shaken starts, with any groups turned, and no other isomer tried. DFT relaxed the shape that it has in the crystal's start, and the potential's lowest. The first ended lower, by 0.3 kJ/mol. One ring was then turned halfway to its next atom and it was relaxed again, which lowered it by 0.4 kJ/mol.", "ligand_atoms_at_bonding_distance": "Os has 8 C (×2)", "dipole_D": 0.03, "symmetry_within_0.3_Å": {"symmetry_number": 1}, "lowest_modes_cm-1": "21 30 48 61 86 87 87 93 97 108 114 154", "structure_Å": "Os 1.130 0.793 0.023; Os -1.133 -0.791 -0.025; O 2.892 -1.426 -1.070; O -2.887 1.436 1.064; O -0.553 0.854 -2.522; O 0.553 -0.861 2.515; C 2.200 -0.575 -0.646; C -2.200 0.581 0.642; C -0.303 0.472 -1.412; C 0.302 -0.473 1.407; C 0.338 2.406 2.982; C -0.299 -2.429 -2.958; C 2.605 2.479 -0.045; C 1.390 2.981 -0.606; C -2.615 -2.472 0.032; C -1.411 -2.974 0.617; C 2.366 2.188 1.349; C 0.398 2.966 0.429; C -2.353 -2.193 -1.360; C -0.403 -2.970 -0.403; C 1.002 2.502 1.646; C -0.985 -2.513 -1.632; H -0.751 2.295 2.879; H 0.531 3.324 3.561; H 0.721 1.551 3.557; H 0.787 -2.315 -2.838; H -0.481 -3.354 -3.530; H -0.675 -1.581 -3.548; H 3.554 2.372 -0.565; H 1.231 3.275 -1.641; H -3.571 -2.357 0.536; H -1.269 -3.259 1.656; H 3.098 1.809 2.058; H -0.642 3.265 0.321; H -3.072 -1.816 -2.084; H 0.635 -3.271 -0.275"}, "OsC8H7O2 (the monomer)": {"search": "The learned potential OrbMol-v2 relaxed 56 shaken starts, with its groups turned and its ligands swung about the metal. DFT relaxed the shape that it has in the crystal's start, and the potential's lowest. The second ended lower, by 0.3 kJ/mol. One ring was then turned halfway to its next atom and it was relaxed again, which gained under 0.3 kJ/mol, if anything.", "net_unpaired_electrons": 1, "ligand_atoms_at_bonding_distance": "Os has 7 C", "dipole_D_in_r²SCAN": 4.94, "symmetry_within_0.3_Å": {"symmetry_number": 1, "is_chiral": true}, "lowest_modes_cm-1": "24 77 87 91 165 181 301 309 354 366 416 501", "structure_Å": "Os -0.204 0.094 -0.193; O -1.981 0.925 2.141; O 0.165 2.963 -1.167; C -1.332 0.631 1.210; C -0.020 1.866 -0.800; C 1.348 -1.371 2.409; C 0.351 -1.891 -1.203; C 1.436 -0.975 -1.354; C 0.153 -2.119 0.198; C 1.915 -0.635 -0.037; C 1.131 -1.350 0.930; H 0.406 -1.533 2.950; H 1.788 -0.426 2.757; H 2.038 -2.188 2.679; H -0.236 -2.323 -2.009; H 1.831 -0.601 -2.295; H -0.589 -2.780 0.640; H 2.749 0.025 0.192"}}}, "run_times": ["r²SCAN single point on a molecule, to choose its spin, in VASP, 3 runs (18 to 36 atoms): 70 to 79 s each on 16 vCPUs (AMD EPYC, Intel Xeon).", "rev-vdW-DF2 relaxation of a crystal and its cell in VASP (72 atoms): 842 s on 16 vCPUs (AMD EPYC).", "rev-vdW-DF2 force constants of a crystal by finite differences in VASP, 4 runs (216 atoms): 2,167 to 3,878 s each on 32 vCPUs (AMD EPYC, Intel Xeon).", "phonons and free energies from the force constants, in Phonopy (72 atoms): 4 s on 4 vCPUs (Intel Xeon).", "single points on a crystal, up to r²SCAN+rVV10, in VASP (72 atoms): 386 s on 16 vCPUs (AMD EPYC).", "single points on a crystal, up to PBE0, in VASP (72 atoms): 1,884 s on 16 vCPUs (AMD EPYC).", "rev-vdW-DF2 single point on a molecule in its crystal's shape, in VASP (36 atoms): 300 s on 16 vCPUs (AMD EPYC).", "a search of a molecule's shapes, with the learned potential OrbMol-v2, 3 runs (18 to 36 atoms): 47 to 216 s each on 8 vCPUs (AMD EPYC, Intel Xeon).", "rev-vdW-DF2 relaxation of a molecule in VASP, 6 runs (18 to 36 atoms): 1,184 to 2,671 s each on 16 vCPUs (AMD EPYC, Intel Xeon).", "rev-vdW-DF2 force constants of a molecule by finite differences in VASP, 7 runs (18 to 36 atoms): 1,644 to 2,435 s each on 16 vCPUs (AMD EPYC, Intel Xeon).", "single points on a molecule, up to r²SCAN+rVV10, in VASP, 2 runs (18 to 36 atoms): 427 to 1,203 s each on 16 vCPUs (Intel Xeon).", "single points on a molecule, up to PBE0, in VASP, 2 runs (18 to 36 atoms): 366 to 1,268 s each on 16 vCPUs (AMD EPYC, Intel Xeon)."]}